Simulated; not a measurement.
{"material": "amorphous Si₇₄B₁₈Li₈ oxide", "family": "silicate glasses and oxynitrides", "design": {"base": "Si", "second": "Li", "second_percent": 8, "third": "B", "third_percent": 18, "fourth": null, "fourth_percent": 0, "nitrogen": 0}, "nominal_atomic_percent": {"B": 6.45, "Li": 2.87, "O": 64.16, "Si": 26.52}, "method": "One cell of this glass, which learned potentials quenched from the melt and DFT then relaxed. One cell's values scatter about the glass's. Springs kept the hot anions from pairing. So fast a quench leaves more disorder than a real glass has, and the composition may really crystallise or unmix. VASP then calculated the cells in r²SCAN+rVV10 at one k-point, without spin. A cell counts as relaxed if no force is over 0.15 eV/Å. A learned potential proposes how the ions follow a strain or a field, and directions in which it slides are pinned. That can leave one cell's modulus a fifth too high. The moduli are Voigt's averages, an upper bound. Neighbours are counted within 1.32 times the cation's usual distance to its three nearest anions, and their means are over the cations. The mean bond length averages each kind of bond's median. The formation energy is from the elements' crystals and molecules, whose runs had their own cutoff and k-meshes, with no correction. The electrons' responses are plain r²SCAN's. The spectrum is of independent electrons on a finer mesh, with the empty bands raised by HSE06's shift. Tauc's line is fitted where α is 30,000 to 200,000 per cm, and no gap is given where it ends well below the cells' lowest transitions. The index is at 633 nm, from ε∞ in a finite field, with that spectrum's dispersion.", "check_against_measurements": {"summary": "Against measurements on dense films and bulk glasses of oxides and oxynitrides, this method's mean error, and its root-mean-square error in a change, were: density 1% low and 5% (45 cases); Young's modulus 18% low and 21% (29 cases); index 1% high and 3% (34 cases); dielectric constant κ 3% low and 37% (76 cases); Tauc gap 13% low and 23% (31 cases, and 1 with no value). Over amorphous materials of all sorts, they were 1% high and 2% for 50 bond lengths, and 1% high and 13% for 53 coordination numbers. No formation energy or thermal conductivity was compared.", "properties": {"density": {"bar": "met", "least_change_taken_as_resolved": "12%"}, "Young's modulus": {"bar": "missed, with an error in a change of 21% (23% among films), against a bar of 11% and 64% for predicting no change", "least_change_taken_as_resolved": "26%"}, "refractive index": {"bar": "missed, with an error in a change of 4.1% among films, against a bar of 3.5% and 19% for predicting no change", "least_change_taken_as_resolved": "7%"}, "dielectric constant κ": {"bar": "missed, with an error in a change of 37% (45% among films), against a bar of 15% and 90% for predicting no change", "least_change_taken_as_resolved": "45%"}, "Tauc gap": {"bar": "missed, with an error in a change of 23%, against a bar of 9% and 39% for predicting no change", "least_change_taken_as_resolved": "26%"}, "mean bond length": {"bar": "missed, with an error in a change of 2.7% among films, against a bar of 2% and 22% for predicting no change", "least_change_taken_as_resolved": "4%"}, "mean coordination number": {"bar": "missed, with an error in a change of 13% (15% among films), against a bar of 10% and 69% for predicting no change", "least_change_taken_as_resolved": "17%"}}}, "atoms_in_the_cell": {"B": 7, "Li": 3, "O": 66, "Si": 27}, "density_g_per_cm3": 2.186, "youngs_modulus_gpa": 47.579, "mean_coordination": 3.73, "mean_bond_length_angstrom": 1.605, "formation_energy_ev_per_atom": -2.873, "static_dielectric_constant": 4.029, "refractive_index": 1.474, "tauc_gap_ev": 7.883, "bulk_modulus_gpa": 26.23, "shear_modulus_gpa": 19.863, "electronic_dielectric_constant": 2.149, "hse06_gap_between_levels_at_gamma_ev": 5.57, "failures": [], "structure_from_the_learned_potential": {"cubic_cell_side_angstrom": 11.34, "positions_angstrom": {"B": [[5.806, 5.383, 6.627], [9.063, 5.406, 4.05], [7.016, 4.042, 0.812], [10.079, 3.452, 7.969], [7.474, 8.228, 1.23], [10.227, 5.104, 6.074], [2.481, 1.006, 9.082]], "Li": [[10.517, 7.649, 5.415], [8.836, 3.611, 10.453], [10.491, 10.03, 5.743]], "O": [[8.517, 9.247, 9.0], [0.551, 3.459, 3.96], [9.329, 5.877, 5.295], [5.573, 1.823, 9.26], [8.599, 6.206, 3.044], [4.427, 3.074, 6.663], [10.752, 2.202, 8.061], [6.676, 3.485, 10.944], [0.143, 9.097, 4.531], [5.406, 0.057, 11.176], [10.242, 11.186, 9.155], [3.633, 6.695, 8.903], [3.603, 6.741, 3.562], [1.203, 1.576, 1.097], [2.48, 6.593, 5.97], [4.162, 8.967, 7.612], [8.136, 7.158, 0.676], [8.165, 10.859, 6.925], [2.183, 4.476, 7.431], [0.122, 5.693, 6.053], [3.79, 7.347, 1.028], [6.816, 8.625, 7.192], [4.519, 8.752, 10.252], [9.348, 4.115, 3.778], [10.478, 5.94, 1.183], [0.865, 6.733, 8.186], [8.142, 9.083, 2.043], [2.064, 8.704, 9.327], [8.266, 4.604, 0.821], [10.869, 9.269, 1.971], [5.674, 10.654, 6.04], [1.229, 11.017, 3.004], [6.757, 1.703, 6.28], [5.599, 2.925, 4.285], [9.967, 3.932, 6.639], [7.781, 2.123, 2.889], [2.588, 1.971, 3.288], [6.628, 4.332, 6.296], [4.544, 4.268, 9.581], [5.887, 10.627, 8.64], [10.616, 2.031, 10.712], [9.544, 8.673, 6.581], [2.747, 2.153, 8.408], [6.23, 3.93, 1.919], [4.943, 5.859, 5.669], [9.586, 4.106, 8.975], [9.956, 1.601, 4.154], [10.417, 2.845, 1.851], [7.739, 0.037, 4.443], [5.6, 6.422, 10.595], [5.868, 5.848, 7.914], [0.986, 6.651, 10.77], [2.965, 4.405, 4.487], [10.9, 8.59, 9.718], [3.309, 0.201, 1.455], [6.161, 8.428, 0.964], [5.479, 1.35, 2.194], [1.701, 5.991, 1.847], [2.062, 2.377, 5.84], [1.227, 0.735, 9.488], [4.27, 2.379, 0.118], [9.386, 10.062, 11.323], [0.753, 4.092, 0.258], [1.953, 8.536, 2.562], [9.264, 0.024, 2.25], [3.493, 0.137, 9.382]], "Si": [[9.8, 9.768, 9.803], [3.582, 8.33, 8.991], [2.048, 0.828, 2.251], [10.439, 2.992, 3.464], [4.944, 5.798, 9.234], [3.504, 5.891, 4.921], [0.711, 9.449, 3.107], [8.665, 0.893, 3.444], [9.458, 9.918, 1.575], [4.606, 0.968, 0.911], [0.836, 7.654, 9.51], [2.746, 7.177, 2.254], [6.245, 2.591, 2.859], [0.109, 2.645, 0.627], [8.906, 5.98, 1.456], [8.333, 9.257, 7.383], [2.857, 3.036, 7.089], [11.03, 1.244, 9.323], [7.079, 0.159, 5.923], [5.103, 0.288, 9.588], [1.448, 5.855, 6.981], [2.064, 3.057, 4.367], [5.229, 3.008, 10.303], [5.022, 7.73, 0.07], [0.65, 5.667, 0.656], [5.594, 9.674, 7.348], [5.849, 2.972, 5.889]]}}, "structure_relaxed_by_dft": {"cubic_cell_side_angstrom": 11.323, "positions_angstrom": {"B": [[5.79, 5.38, 6.623], [9.079, 5.423, 4.058], [6.965, 4.078, 0.815], [10.081, 3.435, 8.032], [7.46, 8.262, 1.24], [10.126, 5.06, 6.12], [2.486, 0.947, 9.014]], "Li": [[10.435, 7.627, 5.358], [8.406, 4.242, 10.149], [10.654, 9.968, 5.886]], "O": [[8.458, 9.183, 8.997], [0.639, 3.414, 3.895], [9.252, 5.866, 5.334], [5.564, 1.832, 9.25], [8.607, 6.221, 3.048], [4.433, 3.077, 6.695], [10.7, 2.16, 8.045], [6.603, 3.574, 10.904], [0.165, 9.051, 4.541], [5.434, 0.037, 11.142], [10.189, 11.109, 9.098], [3.619, 6.698, 8.854], [3.589, 6.733, 3.555], [1.283, 1.61, 1.152], [2.406, 6.562, 5.925], [4.141, 8.975, 7.585], [8.179, 7.224, 0.686], [8.14, 10.822, 6.925], [2.19, 4.475, 7.442], [0.076, 5.569, 6.071], [3.769, 7.324, 1.014], [6.793, 8.591, 7.147], [4.5, 8.741, 10.226], [9.471, 4.167, 3.77], [10.471, 5.913, 1.163], [0.836, 6.725, 8.155], [8.093, 9.139, 2.06], [2.035, 8.692, 9.289], [8.192, 4.685, 0.805], [10.821, 9.289, 1.997], [5.667, 10.645, 6.003], [1.249, 10.99, 3.015], [6.753, 1.705, 6.292], [5.555, 2.882, 4.287], [9.799, 3.921, 6.72], [7.796, 2.198, 2.947], [2.693, 1.908, 3.337], [6.61, 4.342, 6.237], [4.456, 4.262, 9.574], [5.901, 10.608, 8.599], [10.735, 1.878, 10.699], [9.549, 8.649, 6.599], [2.743, 2.156, 8.44], [6.196, 3.92, 1.926], [4.9, 5.896, 5.716], [9.757, 4.129, 9.087], [9.982, 1.625, 4.148], [10.417, 2.828, 1.817], [7.753, 0.07, 4.441], [5.573, 6.407, 10.574], [5.878, 5.778, 7.937], [1.008, 6.623, 10.741], [3.015, 4.375, 4.49], [10.849, 8.538, 9.728], [3.353, 0.155, 1.473], [6.142, 8.406, 0.965], [5.551, 1.318, 2.171], [1.696, 5.954, 1.843], [2.076, 2.367, 5.858], [1.224, 0.585, 9.292], [4.264, 2.345, 0.137], [9.351, 10.051, 11.307], [0.773, 4.063, 0.224], [1.923, 8.508, 2.526], [9.236, 0.09, 2.22], [3.518, 0.109, 9.337]], "Si": [[9.746, 9.716, 9.791], [3.561, 8.334, 8.962], [2.104, 0.805, 2.279], [10.49, 2.993, 3.424], [4.901, 5.781, 9.221], [3.489, 5.885, 4.916], [0.707, 9.432, 3.107], [8.675, 0.939, 3.449], [9.421, 9.951, 1.58], [4.639, 0.931, 0.914], [0.817, 7.63, 9.491], [2.73, 7.152, 2.242], [6.24, 2.587, 2.869], [0.146, 2.608, 0.608], [8.907, 6.013, 1.456], [8.31, 9.221, 7.374], [2.86, 3.032, 7.115], [11.022, 1.16, 9.269], [7.078, 0.164, 5.914], [5.123, 0.281, 9.559], [1.407, 5.819, 6.964], [2.129, 3.019, 4.369], [5.173, 3.011, 10.287], [5.001, 7.721, 0.066], [0.659, 5.628, 0.636], [5.583, 9.659, 7.307], [5.836, 2.963, 5.886]]}}, "run_times": ["melt and quench on the learned potential PET-MAD-S 1.6 (with VASP's single points, to correct its pressure), 6 runs (99 to 103 atoms): 2,869 to 4,139 s each on 4 vCPUs (Intel Xeon).", "r²SCAN+rVV10 relaxation in VASP, 6 runs (99 to 103 atoms): 349 to 1,216 s each on 16 vCPUs (AMD EPYC).", "r²SCAN response to a field in VASP, 4 runs (99 to 103 atoms): 1,344 to 2,287 s each on 16 vCPUs (AMD EPYC).", "r²SCAN response to a field in VASP (again, by damped steps, as the Born charges had missed their sum rule), 3 runs (99 to 103 atoms): 1,664 to 2,159 s each on 16 vCPUs (AMD EPYC).", "r²SCAN+rVV10 force constants in VASP, 4 runs (99 to 103 atoms): 371 to 907 s each on 16 vCPUs (AMD EPYC, Intel Xeon).", "r²SCAN+rVV10 elastic constants in VASP, 6 runs (99 to 103 atoms): 928 to 1,420 s each on 16 vCPUs (AMD EPYC, Intel Xeon).", "HSE06 levels in VASP, 4 runs (99 to 103 atoms): 127 to 181 s each on 16 vCPUs (AMD EPYC).", "r²SCAN optical spectrum in VASP, 4 runs (99 to 103 atoms): 285 to 913 s each on 16 vCPUs (AMD EPYC, Intel Xeon)."]}